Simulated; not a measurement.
{"material": "amorphous Cu₅₂Zr₄₈", "family": "amorphous metals", "design": {"base": "Cu", "second": "Zr", "second_percent": 48, "third": null, "third_percent": 0, "fourth": null, "fourth_percent": 0}, "nominal_atomic_percent": {"Cu": 52.0, "Zr": 48.0}, "method": "One cell of this glass, which learned potentials quenched from the melt and DFT then relaxed. One cell's values scatter about the glass's. So fast a quench leaves more disorder than a real glass has, and the composition may really crystallise or unmix. VASP then calculated the cells in r²SCAN at one k-point, without spin. A cell counts as relaxed if no force is over 0.15 eV/Å. For the moduli, our DFT code relaxed the atoms of this cell further, to a tolerance of 0.01 eV/Å, in r²SCAN at one k-point, at VASP's volume and with spin treated as in VASP. No atom moved by more than 0.03 Å. Our DFT code then relaxed the atoms again under each of six strains, at ±1%. A cell gives no moduli if an atom then moves by over 0.15 Å. One k-point is coarse for a metal, so a finer mesh could move the moduli either way. The moduli are Voigt's averages, an upper bound. Neighbours are counted within the mean of their solid-angle shells, and their means are over the atoms. The mean bond length averages each kind of bond's median. The formation energy is from the elements' crystals and molecules, whose runs had their own cutoff and k-meshes, with no correction.", "check_against_measurements": {"summary": "Against measurements on amorphous metals, this method's mean error, and its root-mean-square error in a change, were: density 3% high and 9% (31 cases); Young's modulus 9% low and 17% (58 cases, and 2 with no value). Over amorphous materials of all sorts, they were 1% high and 2% for 50 bond lengths, and 1% high and 13% for 53 coordination numbers. No formation energy or thermal conductivity was compared. Magnetisations were compared almost only for alloys rich in Fe, Co and Ni. The spins start parallel, so a dilute alloy can keep a moment here and really be no ferromagnet, as Co₄₅Y₅₅ did, with 0.12 T. Moduli for which DFT relaxed the atoms under strain, as here, weren't compared with measurements. In those that were, a learned potential proposed how the atoms shift, which relaxes them less fully, and so gives stiffer values. So this record's method is probably further below measured moduli, on average, than that comparison shows.", "properties": {"density": {"bar": "missed, with an error in a change of 9%, against a bar of 5.5% and 80% for predicting no change", "least_change_taken_as_resolved": "10%"}, "Young's modulus": {"bar": "unchecked", "least_change_taken_as_resolved": "22%"}}}, "atoms_in_the_cell": {"Cu": 52, "Zr": 48}, "density_g_per_cm3": 7.443, "youngs_modulus_gpa": 59.833, "mean_coordination": 11.94, "mean_bond_length_angstrom": 2.882, "formation_energy_ev_per_atom": -0.054, "bulk_modulus_gpa": 119.353, "shear_modulus_gpa": 21.121, "failures": [], "structure_from_the_learned_potential": {"cubic_cell_side_angstrom": 11.97, "positions_angstrom": {"Cu": [[5.437, 0.393, 3.292], [9.746, 1.84, 8.308], [4.144, 5.813, 11.364], [5.3, 4.807, 1.458], [8.013, 6.016, 9.149], [4.651, 2.722, 0.028], [6.048, 4.998, 5.801], [8.188, 11.099, 6.278], [3.985, 10.191, 5.176], [11.386, 4.565, 4.991], [1.647, 5.483, 4.383], [2.328, 9.272, 3.392], [0.7, 4.899, 11.299], [8.436, 9.169, 0.486], [6.656, 10.359, 4.391], [7.3, 8.535, 2.837], [3.516, 10.086, 9.368], [10.546, 11.025, 5.09], [5.981, 4.93, 8.332], [10.934, 0.297, 10.056], [1.916, 6.809, 0.096], [9.78, 6.671, 6.804], [2.525, 2.161, 8.704], [11.134, 0.853, 3.302], [0.325, 10.642, 3.448], [8.029, 3.451, 4.643], [7.841, 4.967, 1.18], [8.926, 11.37, 11.448], [7.033, 2.59, 8.934], [2.354, 2.801, 11.008], [11.532, 7.099, 11.686], [4.472, 3.533, 9.737], [9.258, 3.944, 9.403], [6.985, 6.939, 7.053], [3.429, 8.684, 7.17], [6.671, 1.153, 11.26], [11.248, 8.509, 7.746], [0.811, 10.372, 8.78], [0.777, 0.517, 5.355], [8.75, 7.149, 11.149], [2.594, 7.591, 5.053], [7.838, 1.721, 6.671], [1.186, 9.588, 11.167], [9.361, 0.907, 1.649], [2.213, 10.695, 1.195], [3.484, 1.868, 4.99], [2.169, 1.335, 1.117], [4.03, 2.266, 2.498], [0.396, 0.86, 7.893], [11.023, 4.221, 7.46], [9.374, 5.741, 4.523], [5.884, 2.549, 4.553]], "Zr": [[11.921, 2.646, 0.712], [8.363, 4.384, 6.992], [1.05, 2.828, 3.571], [9.143, 2.068, 11.313], [6.925, 5.753, 3.46], [2.258, 4.902, 9.176], [6.353, 7.304, 0.526], [10.061, 4.87, 11.804], [11.855, 2.892, 9.573], [4.858, 0.708, 9.314], [5.345, 7.841, 5.078], [5.785, 9.879, 7.636], [4.753, 2.929, 7.135], [10.558, 2.005, 5.767], [2.826, 11.914, 7.19], [3.53, 6.948, 2.5], [11.333, 7.807, 4.439], [9.688, 10.096, 2.773], [2.698, 4.263, 1.194], [5.29, 7.346, 9.387], [8.272, 0.754, 4.114], [8.384, 8.62, 8.725], [7.882, 11.945, 8.915], [1.767, 7.884, 9.198], [6.689, 4.371, 10.925], [10.876, 6.289, 9.239], [0.414, 8.673, 1.638], [1.204, 9.747, 5.986], [9.755, 3.459, 2.709], [3.973, 4.412, 4.168], [11.574, 11.652, 0.769], [0.115, 5.506, 2.244], [0.666, 6.352, 6.706], [1.574, 3.245, 6.478], [3.687, 8.786, 11.765], [8.463, 8.59, 5.38], [3.734, 5.942, 6.903], [7.203, 11.332, 1.513], [5.655, 0.275, 6.016], [6.307, 10.015, 10.71], [2.669, 11.959, 3.444], [4.847, 9.64, 2.477], [10.446, 11.002, 7.678], [6.736, 2.541, 1.858], [4.457, 0.074, 0.514], [10.54, 9.383, 10.664], [1.813, 0.172, 10.512], [9.551, 7.128, 1.982]]}}, "structure_relaxed_by_dft": {"cubic_cell_side_angstrom": 11.968, "positions_angstrom": {"Cu": [[5.4, 0.423, 3.354], [9.698, 1.878, 8.291], [4.158, 5.866, 11.396], [5.27, 4.843, 1.487], [8.0, 6.026, 9.191], [4.675, 2.75, 0.043], [6.061, 4.972, 5.783], [8.167, 11.052, 6.285], [3.989, 10.302, 5.157], [11.457, 4.521, 4.963], [1.716, 5.479, 4.373], [2.299, 9.271, 3.411], [0.707, 4.899, 11.285], [8.444, 9.175, 0.507], [6.624, 10.36, 4.369], [7.242, 8.513, 2.823], [3.553, 10.084, 9.346], [10.505, 11.079, 5.053], [6.009, 4.932, 8.337], [10.906, 0.312, 10.047], [1.932, 6.847, 0.053], [9.798, 6.708, 6.804], [2.496, 2.177, 8.701], [11.124, 0.861, 3.288], [0.263, 10.618, 3.437], [8.083, 3.473, 4.612], [7.849, 4.88, 1.24], [8.89, 11.386, 11.453], [7.044, 2.591, 8.947], [2.395, 2.74, 10.996], [11.526, 7.082, 11.671], [4.448, 3.59, 9.754], [9.245, 3.951, 9.437], [6.951, 6.926, 7.03], [3.43, 8.73, 7.145], [6.681, 1.149, 11.25], [11.278, 8.501, 7.827], [0.868, 10.342, 8.739], [0.731, 0.483, 5.354], [8.818, 7.182, 11.161], [2.551, 7.604, 5.049], [7.801, 1.756, 6.647], [1.144, 9.547, 11.169], [9.335, 0.879, 1.667], [2.216, 10.65, 1.195], [3.589, 1.821, 4.966], [2.141, 1.303, 1.117], [3.997, 2.236, 2.468], [0.38, 0.842, 7.895], [11.032, 4.259, 7.42], [9.439, 5.704, 4.558], [5.976, 2.554, 4.654]], "Zr": [[11.929, 2.607, 0.672], [8.352, 4.409, 6.991], [1.051, 2.782, 3.531], [9.153, 2.067, 11.334], [6.934, 5.824, 3.507], [2.216, 4.936, 9.146], [6.371, 7.296, 0.527], [10.074, 4.868, 11.882], [11.853, 2.889, 9.542], [4.826, 0.699, 9.358], [5.28, 7.942, 5.028], [5.879, 9.846, 7.597], [4.746, 2.939, 7.175], [10.586, 2.002, 5.803], [2.79, 11.966, 7.168], [3.503, 6.936, 2.445], [11.368, 7.777, 4.409], [9.636, 10.049, 2.76], [2.68, 4.242, 1.17], [5.266, 7.34, 9.362], [8.292, 0.733, 4.115], [8.376, 8.604, 8.747], [7.904, 0.007, 8.92], [1.785, 7.861, 9.198], [6.666, 4.395, 10.948], [10.868, 6.256, 9.234], [0.392, 8.658, 1.623], [1.165, 9.76, 5.981], [9.829, 3.397, 2.716], [3.986, 4.337, 4.178], [11.543, 11.646, 0.791], [0.158, 5.468, 2.251], [0.684, 6.373, 6.692], [1.623, 3.275, 6.476], [3.725, 8.851, 11.724], [8.45, 8.527, 5.324], [3.771, 5.938, 6.863], [7.123, 11.374, 1.527], [5.65, 0.278, 6.067], [6.359, 10.05, 10.7], [2.601, 0.004, 3.431], [4.786, 9.655, 2.443], [10.45, 10.951, 7.631], [6.724, 2.539, 1.888], [4.429, 0.093, 0.459], [10.52, 9.411, 10.642], [1.785, 0.12, 10.531], [9.559, 7.05, 2.094]]}}, "run_times": ["tight r²SCAN relaxation in our DFT code, 6 runs (100 atoms): 42 to 70 s each on 16 vCPUs (AMD EPYC, Intel Xeon).", "r²SCAN relaxations in our DFT code at a strain of each sign, 23 runs (100 atoms): 76 to 265 s each on 16 vCPUs (AMD EPYC, Intel Xeon)."]}